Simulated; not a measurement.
{"formula": "HfZr3S8", "space_group": "R-3m", "property": "quasiparticle band gap", "method": {"name": "G₀W₀ from r²SCAN, without phonons or spin–orbit coupling, but for the values that name the coupling", "program": "dft", "known_error": "In our tests on nine chalcogenides, nitrides and silicides of early transition metals, G₀W₀ from r²SCAN missed the measured gap by 0.15 eV on average, and was usually too wide."}, "notes": ["For the gap with spin–orbit coupling, each band edge is moved as the coupling moves it in r²SCAN.", "The DFT code gives the quasiparticle levels, and our own scripts extrapolate them in plane waves and k-points and interpolate them onto a denser mesh of k-points.", "Coordinates of k are in the reciprocal axes of the conventional cell."], "caution": "Some of these results are doubtful; see the notes after them.", "structure": {"cell": {"a": 7.334, "c": 18.008}, "sites": [["Hf", "3a", 0, 0, 0], ["Zr", "9e", 0.5, 0, 0], ["S", "6c", 0, 0, 0.2533], ["S", "18h", 0.1653, 0.8347, 0.0798]], "relaxed_in": "r²SCAN+rVV10", "starting_structure": "a calculated one from the Alexandria database"}, "values": {"band_gap_eV": 1.92, "gap_type": "indirect, but nearly direct", "valence_top_at": "near k = (0.13, 0.13, 0)", "conduction_bottom_at": "Γ", "least_direct_gap_eV": 1.97, "least_direct_gap_at": "Γ", "numerical_error_eV": 0.06, "quasiparticle_weight_at_valence_top": 0.75, "quasiparticle_weight_at_conduction_bottom": 0.77, "gap_between_the_same_states_in_r²SCAN_eV": 1.13, "gap_between_the_same_states_with_bare_exchange_eV": 7.7, "band_gap_with_spin_orbit_eV": 1.91, "least_direct_gap_with_spin_orbit_eV": 1.94}, "ground_state": {"method": "r²SCAN+rVV10", "program": "dft", "energy_above_hull_meV_per_atom": 8, "band_gap_eV": 1.1, "band_gap_with_spin_orbit_eV": 1.1, "magnetic_order": "none"}, "notes_on_the_results": {"notes": ["G₀W₀ starts from r²SCAN without rVV10, whose gap on this structure is 1.13 eV.", "At their nearest, the two edges' k-points lie 0.21 Å⁻¹ apart.", "Other k-points, in another valley or along a flat band, lie so near an edge in energy that whether the gap is direct is too close to tell. Taken at face value, the valence band is 0.05 eV lower at a point near k = (0.29, 0, 0.17) than at a point near k = (0.13, 0.13, 0).", "On 48 k-points, with the screening and the empty bands cut off at 100 eV, G₀W₀'s gap is an unconverged 1.80 eV. Extrapolating the mesh, from 16 and 48 points, changes that by +0.02 eV. Extrapolating the basis, by runs with harder PAW files and cutoffs of up to 260 eV on a coarser mesh, and by a remainder that is fitted to higher cutoffs in small cells, changes it by +0.09 eV. An edge lies between the mesh's points, where the correction is interpolated. The numerical error is about ±0.06 eV, mostly from the basis.", "Spin–orbit coupling changes r²SCAN's gap by under 0.02 eV.", "The remaining notes are on the crystal's structure and ground state.", "The crystal's relaxation began in space group C2/m with 12 atoms in the primitive cell, and ended within 0.03 Å of the higher symmetry of space group R-3m."]}, "run_times": {"this_property": ["G₀W₀@r²SCAN quasiparticle energies with their ground state, 3 runs (12 atoms): from 27 s (6 k-points, 690 bands, 100 eV screening cutoff) to 44 s (16 k-points, 690 bands, 100 eV screening cutoff) on 4 vCPUs (Intel Xeon), summing to 1.8 min.", "G₀W₀@r²SCAN quasiparticle energies with their ground state, 2 runs (12 atoms): 36 s (6 k-points, 1,401 bands, 165 eV screening cutoff) and 57 s (48 k-points, 690 bands, 100 eV screening cutoff) on 16 vCPUs (Intel Xeon).", "G₀W₀@r²SCAN quasiparticle energies with their ground state (12 atoms, 6 k-points, 2,717 bands, 260 eV screening cutoff): 65 s on 60 vCPUs (Intel Xeon).", "r²SCAN+rVV10 single point with band energies, 2 runs (12 atoms, 3×3×3 k-mesh): 11 s (bands at 1 k-point) and 14 s (bands at 15 k-points) on 4 vCPUs (Intel Xeon).", "r²SCAN single point, 2 runs (12 atoms): 11 s (3×3×3 k-mesh) and 15 s (5×5×5 k-mesh) on 4 vCPUs (AMD EPYC).", "r²SCAN single point with band energies (12 atoms, 3×3×3 k-mesh, bands at 78 k-points): 9 s on 16 vCPUs (AMD EPYC).", "r²SCAN single point with band energies (12 atoms, 3×3×3 k-mesh, bands at 14 k-points): 11 s on 4 vCPUs (AMD EPYC).", "r²SCAN+SOC single point with band energies (12 atoms, 3×3×3 k-mesh, with a search for the band edges over many further k-points): 13 s on 16 vCPUs (Intel Xeon).", "r²SCAN single point with band energies (12 atoms, 3×3×3 k-mesh, bands at 1 k-point): 11 s on 4 vCPUs (Intel Xeon).", "Together these used 1.8 vCPU-hours."]}}